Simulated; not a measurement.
{"formula": "CsNa2Cd2Cl7", "space_group": "I4/mmm", "property": "effective masses", "method": {"name": "r²SCAN+rVV10 without spin–orbit coupling or phonons, as the bare bands' conductivity masses, averaged over each edge's carriers at 300 K", "program": "The DFT code and BoltzTraP2 26.3.1", "known_error": "In our tests against HSE06 with spin–orbit coupling, r²SCAN's mean masses were 8% off for the electrons of 12 semiconductors and 13% off for the holes of nine, which were mostly too light."}, "notes": ["A carrier's mass is the harmonic mean over directions.", "The distance to the next band is the least at one k-point, among the states within 0.1 eV of the edge.", "Values are capped at 50 mₑ. A heavier mass is only rough, and the interpolation's noise can make it far too light.", "Coordinates of k are in the reciprocal axes of the conventional cell.", "The remaining notes are on the crystal's structure and ground state.", "The gap of a halide in r²SCAN+rVV10 is typically 25 to 35% too narrow, by our tests."], "caution": "Some of these results are doubtful; see the notes after them.", "values": {"electron_mass_mₑ": 0.5, "electron_masses_by_direction_mₑ": {"in the ab plane": 0.37, "along c": 1.9}, "electron_density_of_states_mass_mₑ": 0.58, "effective_density_of_conduction_states_at_300_K_per_cm3": 1.1e+19, "conduction_bottom_at": "Γ", "distance_to_the_next_conduction_band_eV": 1.26, "hole_mass_mₑ": 1.9, "hole_masses_by_direction_mₑ": {"in the ab plane": 1.3, "along c": "over 50"}, "hole_density_of_states_mass_mₑ": 6.1, "effective_density_of_valence_states_at_300_K_per_cm3": 3.8e+20, "valence_top_at": "zone-boundary point k = (0.5, 0.5, 0)", "distance_to_the_next_valence_band_eV": 0.0}, "structure": {"cell": {"a": 5.35, "c": 21.428}, "sites": [["Cs", "2a", 0, 0, 0], ["Na", "4d", 0, 0.5, 0.25], ["Cd", "4e", 0, 0, 0.3806], ["Cl", "2b", 0, 0, 0.5], ["Cl", "4e", 0, 0, 0.2603], ["Cl", "8g", 0, 0.5, 0.1195]], "relaxed_in": "r²SCAN+rVV10", "starting_structure": "a calculated one from the Alexandria database"}, "ground_state": {"method": "r²SCAN+rVV10", "program": "dft", "energy_above_hull_meV_per_atom": 18, "magnetic_order": "none"}, "notes_on_the_results": {"notes": ["Holes, whose edge lies at the zone-boundary point k = (0.5, 0.5, 0): 1.28 mₑ in the ab plane and over 99 along c, with a harmonic mean of 1.91. Their density-of-states mass, with all bands and valleys, is 6.15 mₑ. At the edge's own wavevector, the next band lies 0.01 eV lower. Among the states within 0.1 eV of the edge, that vertical distance falls to zero.", "HSE06 puts the valence top at zone-boundary point k = (0.5, 0.5, 0.5), so the holes' masses may differ from these."]}, "run_times": {"this_property": ["r²SCAN+rVV10 single point with band energies, 3 runs (12 atoms, 36 k-points): from 5 s (bands at 1 k-point) to 12 s (bands at 30 k-points) on 4 vCPUs (Intel Xeon), summing to 28 s.", "r²SCAN+rVV10 single point with band energies, 4 runs (12 atoms, 36 k-points): from 12 s (bands at 176 k-points) to 14 s (bands at 320 k-points) on 16 vCPUs (Intel Xeon), summing to 52 s.", "BoltzTraP2, band interpolation and Boltzmann transport (12 atoms, 8 bands, 427 irreducible k-points): 12 s on 4 vCPUs (AMD EPYC).", "Together these used 17 vCPU-minutes."]}}